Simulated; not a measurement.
{"formula": "HoNi2P2", "space_group": "I4/mmm", "property": "orbital make-up of the electronic states", "method": {"name": "r²SCAN, with Löwdin's projections of the states", "program": "our DFT code", "known_error": "In our tests on 61 crystals, our DFT code and VASP agreed within 0.05 eV on a centre and 1 point on a share nine times in ten, but another choice of orbitals often changes a share by 10 to 60% of itself, and typically moves a centre by 0.1 eV, or by 0.3 for an early metal's d and 0.7 for a metal's p."}, "notes": ["Our DFT code projects the states on free atoms' orbitals, made orthogonal by Löwdin's method, and our own script averages over energy, so counts and shares are approximate.", "A shell's centre is the mean energy of the middle 80% of its filled states, over all its element's atoms, and its marks are the means around their 10% and 90% points. Its count includes its share of the bonds, so a formally empty shell has one too.", "Energies are from the Fermi level, and states are counted down to −12 eV, or −17 for Ho 5d and P 3p. A shell may have gaps between its marks, so its centre is a mean and needn't be a level. Weight in a distant band can pull a mark far out, and the centre too.", "Densities of states are of both spins, and are converged to about 5%, except beside narrow peaks and in dips. Those at the Fermi level are averaged over about 0.1 eV, so beside a steep edge they take in its tail.", "The rest of the states lies in shells that aren't named, such as most elements' outer s, or in no orbital, as between the atoms. Most metals' empty p shells aren't projected on, so their neighbours' counts and shares take in part of that weight.", "The d shell of Ho is wide enough to take in part of the neighbours' states, so its weight in the filled states and at the Fermi level can be too high.", "The remaining notes are on the crystal's structure and ground state.", "Ho is calculated as trivalent, with its 4f electrons held in the core, so their moment and levels are left out. Its PAW file is pslibrary's, regenerated with an added f projector that was set by agreement with VASP."], "values": {"filled_shells": {"Ho 5d": {"electrons_per_atom": 2.4, "centre_eV": -3.94, "lower_mark_eV": null, "upper_mark_eV": -0.7}, "Ni 3d": {"electrons_per_atom": 8.9, "centre_eV": -2.57, "lower_mark_eV": -4.7, "upper_mark_eV": -0.9}, "P 3p": {"electrons_per_atom": 3.7, "centre_eV": -5.43, "lower_mark_eV": -8.0, "upper_mark_eV": -2.1}}, "states_at_the_fermi_level_per_eV_per_atom": 0.29, "mean_states_per_eV_per_atom_in_ranges_from_the_fermi_level": {"−1.5 to 0 eV": 0.64, "−0.3 to 0 eV": 0.36, "0 to 0.3 eV": 0.24, "0 to 1.5 eV": 0.31}, "shares_at_the_fermi_level_percent": {"Ni 3d": 48, "P 3p": 24, "Ho 5d": 19, "the rest": 9}, "states_at_the_fermi_level_per_eV_per_atom_of_its_element": {"Ho 5d": 0.28, "Ni 3d": 0.36, "P 3p": 0.18}}, "structure": {"cell": {"a": 3.847, "c": 9.284}, "sites": [["Ho", "2a", 0, 0, 0], ["Ni", "4d", 0, 0.5, 0.25], ["P", "4e", 0, 0, 0.3764]], "relaxed_in": "r²SCAN", "starting_structure": "a measured one from the Crystallography Open Database"}, "ground_state": {"method": "r²SCAN", "program": "our DFT code", "energy_above_hull_meV_per_atom": 0, "magnetic_order_without_4f_moments": "none"}, "notes_on_the_results": {"notes": ["Part of Ho 5d lies far down, among the s bands, which pull its lower mark down to −11.0 eV, so that isn't given as a value.", "Within 1.5 eV of the Fermi level the density of states, per eV and atom and averaged over about 0.1 eV, is highest (1.27) at −0.85 eV. It stays above half of that from −1.13 to −0.63 eV. Within 1.5 eV of the Fermi level it is lowest (0.18) at +0.65 eV."]}, "run_times": {"this_property": ["Our DFT code, r²SCAN single point with density of states (5 atoms, 10×10×10 k-mesh, 19×19×19 k-mesh for the density of states): 19 s on 4 vCPUs (AMD EPYC)."]}}